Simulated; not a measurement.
{"formula": "Hf4Zn3Ga", "space_group": "Pmmm", "property": "relaxed structure and formation energy", "method": {"name": "r²SCAN", "program": "dft", "known_error": "On alloys and other crystals with few anions or none in our tests, it missed measured formation enthalpies by 0.05 eV per atom and volumes by 1.5% on average. Its competing phases and elements may have used any of our builds. Put on one zero, their energies agreed within 0.13 meV per atom in nine of ten, but about one magnetic run in fifty ended in another state."}, "notes": ["A learned potential took the relaxation's first steps, and DFT finished it. No distortion of lower symmetry was looked for, except any that an order of spins or orbitals brings, so the crystal may be unstable against one.", "The values with spin–orbit coupling rest on a further run, with no atom moved. All the others leave it out.", "The hull is built from a list of measured and predicted phases of these elements, in the same method. Most of those were relaxed by a learned potential and then loosely by DFT, which in a few left the potential's cell as it was.", "In our tests the cohesive energies of 22 transition metals missed by 0.4 eV per atom on average, and a compound carries its elements' errors in proportion.", "The states at the Fermi level are averaged over about 0.1 eV.", "A label such as Hf1 counts that element's sites, in the structure's order.", "The formation energy is relative to hcp Hf, hcp Zn and α-Ga.", "Our list of phases has no other structure of this formula, so none was compared."], "values": {"formation_energy_eV_per_atom": -0.274, "energy_above_hull_meV_per_atom": 72, "cohesive_energy_eV_per_atom": 4.36, "band_gap_eV": 0.0, "states_at_fermi_level_per_eV_per_atom": 0.51, "unenhanced_sommerfeld_coefficient_mJ_per_K2_per_mol_of_atoms": 1.21, "density_g_per_cm3": 11.44, "volume_Å3_per_atom": 17.78, "magnetic_order": "none", "formation_energy_with_spin_orbit_eV_per_atom": -0.273, "band_gap_with_spin_orbit_eV": 0.0, "states_at_fermi_level_with_spin_orbit_per_eV_per_atom": 0.51, "dimensions_of_bonding": 3, "is_polar": false, "nearest_neighbours_Å": {"Hf–Zn": 2.84, "Hf–Ga": 2.87}, "neighbours": {"Hf1": "8 Zn (4 at 2.84 and 4 at 2.87 Å) and 4 Hf at 3.09 Å [cuboctahedron]", "Hf2": "4 Ga at 2.87 Å, 4 Zn at 2.91 Å and 4 Hf at 3.09 Å [cuboctahedron]", "Hf3": "2 Ga at 2.87 Å, 6 Zn (4 at 2.87 and 2 at 2.88 Å) and 4 Hf at 3.09 Å [cuboctahedron]", "Zn1": "8 Hf (4 at 2.87 and 4 at 2.88 Å) and 4 Zn at 3.06 Å [cuboctahedron]", "Zn2": "8 Hf (2 at 2.84, 4 at 2.87 and 2 at 2.91 Å), 2 Zn at 3.06 Å and 2 Ga at 3.12 Å [cuboctahedron]", "Ga": "8 Hf at 2.87 Å and 4 Zn at 3.12 Å [cuboctahedron]"}, "shortest_distances_of_other_pairs_Å": {"Ga–Ga": 3.73}, "lowest_mixture_of_other_formulas": [{"formula": "Hf6Zn7", "space_group": "R-3m", "share_of_atoms": 0.542, "formation_energy_eV_per_atom": -0.256, "structure_is_from": "OQMD"}, {"formula": "Hf5Ga3", "space_group": "P6_3/mcm", "share_of_atoms": 0.333, "formation_energy_eV_per_atom": -0.513, "structure_is_from": "the Materials Project"}, {"formula": "HfZn2", "space_group": "Fd-3m", "share_of_atoms": 0.125, "formation_energy_eV_per_atom": -0.288, "structure_is_from": "the Materials Project"}], "energy_above_that_mixture_meV_per_atom": 72}, "structure": {"cell": {"a": 3.726, "b": 4.366, "c": 8.741}, "sites": [["Hf", "1a", 0, 0, 0], ["Hf", "1c", 0, 0, 0.5], ["Hf", "2r", 0, 0.5, 0.2506], ["Zn", "1f", 0.5, 0.5, 0], ["Zn", "2s", 0.5, 0, 0.2446], ["Ga", "1h", 0.5, 0.5, 0.5]], "relaxed_in": "r²SCAN", "before_relaxation": {"source": "a calculated one from the Alexandria database", "space_group": "Pmmm", "cell": {"a": 3.765, "b": 4.389, "c": 8.794}, "sites": [["Hf", "1a", 0, 0, 0], ["Hf", "1c", 0, 0, 0.5], ["Hf", "2r", 0, 0.5, 0.2512], ["Zn", "1f", 0.5, 0.5, 0], ["Zn", "2s", 0.5, 0, 0.2452], ["Ga", "1h", 0.5, 0.5, 0.5]]}}, "notes_on_the_results": {"notes": ["No lower state came from starting with parallel or opposed spins."]}, "run_times": {"relaxation_and_ground_state": ["The learned potential PET-MAD, first guess at the structure, which DFT may not use (8 atoms): 9 s on 4 vCPUs (AMD EPYC).", "r²SCAN single point, 11 runs (8 atoms): from 8 s (216 k-points, light settings) to 35 s (576 k-points) on 4 vCPUs, summing to 3.3 min.", "r²SCAN single point, 2 runs (16 atoms, 108 k-points, spin-polarised, light settings): 11 to 13 s each on 16 vCPUs (Intel Xeon).", "r²SCAN relaxation (8 atoms, 252 k-points, 7 steps): 16 s on 16 vCPUs (Intel Xeon).", "r²SCAN single point with band energies (8 atoms, 336 k-points, bands at 282 k-points): 7 s on 16 vCPUs (AMD EPYC).", "r²SCAN single point with density of states (8 atoms, 128 k-points, 1,024-point k-mesh for the density of states): 16 s on 4 vCPUs (AMD EPYC).", "r²SCAN+SOC single point with density of states (8 atoms, 128 k-points, 1,024-point k-mesh for the density of states): 45 s on 16 vCPUs (Intel Xeon).", "Together these used 39 vCPU-minutes."]}}